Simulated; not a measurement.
{"formula": "KCu6P2", "space_group": "P4/mmm", "property": "relaxed structure and formation energy", "method": {"name": "r²SCAN", "program": "dft", "known_error": "On compounds other than oxides and halides in our tests, it missed measured formation enthalpies by 0.06 eV per atom and volumes by 1.6% on average. Its competing phases and elements may have used any of our builds. Put on one zero, their energies agreed within 0.13 meV per atom in nine of ten, but about one magnetic run in fifty ended in another state."}, "notes": ["A learned potential took the relaxation's first steps, and DFT finished it. No distortion of lower symmetry was looked for, except any that an order of spins or orbitals brings, so the crystal may be unstable against one.", "The hull is built from a list of measured and predicted phases of these elements, in the same method. Most of those were relaxed by a learned potential and then loosely by DFT, which in a few left the potential's cell as it was.", "In our tests the cohesive energies of 22 transition metals missed by 0.4 eV per atom on average, and a compound carries its elements' errors in proportion.", "The states at the Fermi level are averaged over about 0.1 eV.", "A label such as Cu1 counts that element's sites, in the structure's order.", "The formation energy is relative to bcc K, fcc Cu and black P (measured enthalpies usually start from red P or else from white P, which lies higher).", "Our list of phases has no other structure of this formula, so none was compared."], "structure": {"cell": {"a": 4.072, "c": 8.848}, "sites": [["K", "1a", 0, 0, 0], ["Cu", "1b", 0, 0, 0.5], ["Cu", "1d", 0.5, 0.5, 0.5], ["Cu", "4i", 0, 0.5, 0.3342], ["P", "2h", 0.5, 0.5, 0.2242]], "relaxed_in": "r²SCAN", "before_relaxation": {"source": "a calculated one from the Alexandria database", "space_group": "P4/mmm", "cell": {"a": 4.115, "c": 8.763}, "sites": [["K", "1a", 0, 0, 0], ["Cu", "1b", 0, 0, 0.5], ["Cu", "1d", 0.5, 0.5, 0.5], ["Cu", "4i", 0, 0.5, 0.3277], ["P", "2h", 0.5, 0.5, 0.2181]]}}, "values": {"formation_energy_eV_per_atom": -0.182, "energy_above_hull_meV_per_atom": 21, "cohesive_energy_eV_per_atom": 3.63, "band_gap_eV": 0.0, "states_at_fermi_level_per_eV_per_atom": 0.33, "unenhanced_sommerfeld_coefficient_mJ_per_K2_per_mol_of_atoms": 0.79, "density_g_per_cm3": 5.46, "volume_Å3_per_atom": 16.3, "magnetic_order": "none", "dimensions_of_bonding": 3, "is_polar": false, "nearest_neighbours_Å": {"Cu–P": 2.26, "Cu–Cu": 2.51, "K–P": 3.5}, "neighbours": {"K": "8 P at 3.50 Å [KP₈ cube]", "Cu1": "12 Cu (8 at 2.51 and 4 at 2.88 Å) [distorted cuboctahedron]", "Cu2": "2 P at 2.44 Å and 12 Cu (8 at 2.51 and 4 at 2.88 Å)", "Cu3": "2 P at 2.26 Å (129° apart) and 9 Cu (4 at 2.51, 4 at 2.88 and 1 at 2.93 Å)", "P": "5 Cu (4 at 2.26 and 1 at 2.44 Å) and 4 K at 3.50 Å"}, "shortest_distances_of_other_pairs_Å": {"K–Cu": 3.59}, "lowest_mixture_of_other_formulas": [{"formula": "KCu4P2", "space_group": "R-3m", "share_of_atoms": 0.778, "formation_energy_eV_per_atom": -0.262, "structure_is_by_analogy": true}, {"formula": "Cu", "share_of_atoms": 0.222}], "energy_above_that_mixture_meV_per_atom": 21}, "notes_on_the_results": {"notes": ["The relaxed crystal is itself among the listed phases, one from Alexandria.", "No lower state came from starting with parallel spins."]}, "run_times": {"relaxation_and_ground_state": ["The learned potential PET-MAD, first guess at the structure, which DFT may not use (9 atoms): 16 s on 4 vCPUs (AMD EPYC).", "r²SCAN single point, 5 runs (9 atoms): from 8 s (216 k-points, spin-polarised, light settings) to 17 s (576 k-points) on 4 vCPUs, summing to 63 s.", "r²SCAN relaxation (9 atoms, 294 k-points, 5 steps): 19 s on 4 vCPUs (Intel Xeon 6975P-C).", "r²SCAN single point with band energies (9 atoms, 294 k-points, bands at 160 k-points): 8 s on 16 vCPUs (AMD EPYC).", "Together these used 8.7 vCPU-minutes."]}}